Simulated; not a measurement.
{"formula": "K2Pd3Tl", "space_group": "R-3m", "property": "electric field gradients and quadrupole couplings", "method": {"name": "r²SCAN", "program": "our DFT code", "known_error": "In our tests on 74 crystals, 83 quadrupole couplings of various elements lay typically 10% from the measured ones, and within 25% four times in five, though small ones can be far off."}, "notes": ["The gradients are for atoms at rest. Vzz is the tensor's principal value of largest size. A coupling is the size of eQVzz/h, for the isotope's tabulated quadrupole moment Q (Stone, IAEA, INDC(NDS)-0833, 2021).", "Spin–orbit coupling is left out, which can move the gradients at and beside Tl. In our tests it moved some heavy elements' by next to nothing, and Bi's in Bi₂Se₃ by over half.", "The gradient at Pd is what is left of large parts that cancel. In our repeats of gradients over 0.3 × 10²¹ V/m² that passed our other checks, our DFT code's and VASP's sizes differed by over a quarter at 3 of 36 sites of Pd and 12 of 55 of Pt.", "We haven't compared a gradient at Tl with measurement, so the known error doesn't cover it."], "caution": "Some of these results are doubtful; see the notes after them.", "values": {"sites": {"K": {"Vzz_1e21_V_per_m2": 0.12, "asymmetry": 0.0, "Vzz_axis": "along c (towards a neighbouring K)", "isotope": "39K", "quadrupole_coupling_size_MHz": 0.182, "highest_NQR_line_MHz": 0.091}, "Pd": {"Vzz_1e21_V_per_m2": -8.04, "asymmetry": 0.73, "isotope": "105Pd", "quadrupole_coupling_size_MHz": 128, "highest_NQR_line_MHz": 35.5}, "Tl": {"Vzz_1e21_V_per_m2": -48.0, "asymmetry": 0.0}}}, "structure": {"cell": {"a": 5.836, "c": 13.453}, "sites": [["K", "6c", 0, 0, 0.3796], ["Pd", "9d", 0.5, 0, 0.5], ["Tl", "3a", 0, 0, 0]], "relaxed_in": "r²SCAN", "starting_structure": "a calculated one from the Alexandria database"}, "ground_state": {"method": "r²SCAN", "program": "our DFT code", "energy_above_hull_meV_per_atom": 0, "magnetic_order": "none"}, "notes_on_the_results": {"notes": ["At K, a coarser mesh of k-points changes the gradient by 6%.", "At Pd and Tl, a coarser mesh of k-points may change the gradient by up to a quarter, or by 0.04 × 10²¹ V/m² where it is small."]}, "run_times": {"this_property": ["Our DFT code, r²SCAN single point with electric field gradients (6 atoms, 15×15×15 k-mesh): 14 s on 16 vCPUs (Intel Xeon).", "Our DFT code, r²SCAN single point with electric field gradients (6 atoms, 12×12×12 k-mesh): 24 s on 4 vCPUs (Intel Xeon).", "Together these used 5.3 vCPU-minutes."]}}